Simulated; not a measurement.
{"material": "P6₃/mmc NbSe₂(0001) on P6/mmm YGa₂(0001)", "family": "joints between two conductors", "design": {"substrate": "YGa2", "film": "NbSe2", "fit": 1}, "method": "One abrupt interface between two stoichiometric slabs in vacuum, at 0 K, with the film strained to the substrate. Indices are on the axes of each space group's standard setting. Each crystal was relaxed beforehand in r²SCAN+rVV10 in VASP. The learned potential PET-MAD ranked its faces and endings, and with D3 chose the arrangement, and but for magnetic metals and some other magnets set the film's thinning and inner displacements and each slab's far face, which DFT holds as they are. r²SCAN+rVV10 in our DFT code (PAW, 480 eV, dipole correction) relaxed up to 6 Å on each side of the interface, and the same atoms of each slab alone, for up to three pairs of endings. The values are those of the pair with the highest work of separation less the cost of its two cuts, which is the potential's less what the bare slabs gain in DFT.", "check_against_measurements": {"summary": "The works were compared with published values for 30 pairs. The 6 pairs of solid elements, whose values rest on estimated surface energies, were 0.27 J/m² off (root mean square), but the 24 of a metal on a carbide, nitride or boride, mostly measured as liquid drops and then raised by 28% (the median by which the solid metals' calculated surface energies exceed their liquids' measured surface tensions), were 1.3 J/m² too high on average, and their differences hardly beat predicting none (1.15 against 1.26 J/m²). The work functions of 41 faces, nearly all of elements, were 0.31 eV off, and 0.11 eV too low on average. Works between other compounds, and the distance, are unchecked. About a fifth of the library was added after this comparison: most of its magnets, ordered alloys and semimetals, every crystal of over 24 atoms, and those with Pr, Nd or a noble gas.", "properties": {"work of separation": {"bar": "missed, with an error in a change of 1.18 J/m², against a bar of 0.45 and 1.44 for predicting no change", "least_change_taken_as_resolved": "1.45 J/m²"}, "contact potential": {"bar": "missed, with an error in a change of 0.41 eV, against a bar of 0.30 and 0.82 for predicting no change", "least_change_taken_as_resolved": "0.45 eV"}}}, "warnings": ["Nothing tests how far the two crystals would react in time, or whether this interface could be grown. Other faces, endings or oxygen contents can give very different values."], "substrate": {"formula": "YGa2", "space_group": "P6/mmm", "lattice_lengths_A": [4.164, 4.164, 4.111], "face": "(0001)", "cells_in_the_ending": 1, "outer_planes_before_relaxing": "Y, Ga₂ at 2.1 Å", "on_the_relaxed_bare_face": "each element's outermost atom lies at a depth of 0.0 Å for Y and 1.9 Å for Ga", "bare_work_function_eV": 3.74}, "film": {"formula": "NbSe2", "space_group": "P6_3/mmc", "lattice_lengths_A": [3.467, 3.467, 12.687], "face": "(0001)", "cells_in_the_ending": 1, "outer_planes_before_relaxing": "Se, Nb at 1.7 Å", "on_the_relaxed_bare_face": "each element's outermost atom lies at a depth of 0.0 Å for Se and 1.7 Å for Nb", "note": "The lattice lengths are the unstrained crystal's, and the bare levels the strained film's.", "bare_work_function_eV": 5.79}, "fit": "13 cells of NbSe₂(0001) on 9 of YGa₂(0001), with [2-750] along [11-20], in 135.1 Å² and 159 atoms; the film is strained by −0.1% and −0.1% in the plane and +0.0% along its normal", "values": {"work_of_separation_J_per_m2": 2.87, "shortest_distance_across_A": 2.67, "contact_potential_eV": 2.05}, "standard_errors": {}, "definitions": {"work_of_separation_J_per_m2": "The energy to part the interface into two relaxed slabs, with the film still strained.", "shortest_distance_across_A": "The shortest distance between an atom of the substrate and one of the film.", "contact_potential_eV": "The film's work function less the substrate's, on the bare faces that join."}, "search": ["the learned potential PET-MAD, with D3's dispersion, relaxed 32 placings of 2 pairs of endings, and has a work of separation of 2.94 J/m² for this one", "YGa₂ ends, before relaxing and in one cell of its face, in Y, Ga₂ at 2.1 Å", "NbSe₂ ends, before relaxing and in one cell of its face, in Se, Nb at 1.7 Å"], "other_endings": [], "bonding": "shortest distance across 2.67 Å (Se–Y, the film's atom first); contacts within 1.17 times their covalent radii and 0.7 Å of both atoms' shortest: Se–Y 20.0 per nm² at 2.67–3.22 Å", "structure": {"cell_A": [[12.491, 0.0, 0.0], [-6.246, 10.818, 0.0], [0.0, 0.0, 35.84]], "symbols": "Ga Ga Y Ga Ga Y Ga Ga Y Ga Ga Y Ga Ga Y Ga Ga Y Ga Ga Y Ga Ga Y Ga Ga Y Ga Ga Y Ga Ga Y Ga Ga Y Ga Ga Y Ga Ga Y Ga Ga Y Ga Ga Y Ga Ga Y Ga Ga Y Ga Ga Y Ga Ga Y Ga Ga Y Ga Ga Y Ga Ga Y Ga Ga Y Ga Ga Y Ga Ga Y Ga Ga Y Se Nb Se Se Nb Se Se Nb Se Se Nb Se Se Nb Se Se Nb Se Se Nb Se Se Nb Se Se Nb Se Se Nb Se Se Nb Se Se Nb Se Se Nb Se Se Nb Se Se Nb Se Se Nb Se Se Nb Se Se Nb Se Se Nb Se Se Nb Se Se Nb Se Se Nb Se Se Nb Se Se Nb Se Se Nb Se Se Nb Se", "substrate_atoms": 81, "positions_from_the_learned_potential_A": [[-0.0, 2.4, 7.09], [2.08, 1.2, 7.08], [6.25, 10.82, 8.9], [-0.0, 2.4, 10.95], [2.08, 1.2, 10.94], [-6.22, 10.79, 12.94], [-0.0, 2.41, 15.11], [2.11, 1.25, 14.73], [0.15, 0.09, 16.98], [-2.09, 6.01, 7.09], [-0.0, 4.8, 7.08], [10.41, 3.6, 8.9], [-2.08, 6.01, 10.95], [-0.0, 4.81, 10.94], [10.38, 3.6, 12.93], [-2.19, 5.96, 15.11], [-0.05, 4.81, 14.73], [10.4, 3.43, 16.98], [-4.17, 9.61, 7.09], [-2.09, 8.41, 7.08], [8.33, 7.21, 8.9], [-4.16, 9.61, 10.95], [-2.08, 8.41, 10.94], [-4.12, 7.22, 12.95], [-4.06, 9.68, 15.23], [-2.03, 8.41, 14.91], [8.15, 7.24, 17.02], [4.16, 2.4, 7.09], [6.24, 1.2, 7.08], [-2.08, 10.82, 8.9], [4.16, 2.4, 10.95], [6.24, 1.2, 10.94], [-2.04, 10.79, 12.98], [4.17, 2.52, 15.1], [6.21, 1.16, 14.92], [4.06, 0.47, 17.1], [2.08, 6.01, 7.09], [4.16, 4.8, 7.08], [2.08, 3.6, 8.9], [2.08, 6.01, 10.95], [4.16, 4.81, 10.94], [2.09, 3.64, 12.94], [1.98, 6.07, 15.22], [4.1, 4.89, 14.89], [1.93, 3.7, 16.98], [-0.0, 9.61, 7.09], [2.08, 8.41, 7.08], [-0.0, 7.21, 8.9], [-0.0, 9.61, 10.95], [2.08, 8.41, 10.94], [0.01, 7.26, 12.98], [-0.0, 9.61, 15.64], [2.05, 8.47, 14.92], [-0.36, 6.9, 17.1], [8.32, 2.4, 7.09], [10.4, 1.2, 7.08], [2.08, 10.82, 8.9], [8.33, 2.4, 10.95], [10.41, 1.2, 10.94], [2.03, 10.8, 12.98], [8.33, 2.28, 15.23], [10.43, 1.16, 14.73], [2.53, 10.67, 17.1], [6.24, 6.01, 7.09], [8.32, 4.8, 7.08], [6.25, 3.6, 8.9], [6.24, 6.01, 10.95], [8.33, 4.81, 10.94], [6.23, 3.56, 12.96], [6.25, 6.01, 14.91], [8.29, 4.72, 14.88], [6.35, 3.75, 17.02], [4.16, 9.61, 7.09], [6.24, 8.41, 7.08], [4.16, 7.21, 8.9], [4.16, 9.61, 10.95], [6.24, 8.41, 10.94], [4.13, 7.24, 12.95], [4.25, 9.55, 15.11], [6.35, 8.43, 14.88], [4.24, 7.05, 17.02], [9.11, 1.57, 28.76], [10.55, 2.96, 27.09], [9.11, 1.58, 25.44], [8.72, 3.6, 22.43], [10.59, 3.03, 20.7], [8.55, 3.55, 19.08], [6.7, 4.07, 28.76], [8.15, 5.46, 27.09], [6.7, 4.07, 25.44], [6.24, 6.01, 22.42], [8.17, 5.5, 20.77], [6.24, 6.01, 18.95], [5.74, 0.74, 28.76], [7.19, 2.13, 27.09], [5.74, 0.74, 25.44], [5.2, 2.69, 22.49], [7.18, 2.22, 20.92], [5.2, 2.52, 19.16], [4.3, 6.57, 28.76], [5.74, 7.95, 27.09], [4.3, 6.57, 25.44], [3.89, 8.57, 22.49], [5.72, 7.94, 20.77], [3.74, 8.66, 19.16], [3.34, 3.24, 28.76], [4.78, 4.63, 27.09], [3.34, 3.24, 25.44], [2.91, 5.07, 22.43], [4.84, 4.6, 20.77], [2.96, 5.25, 19.08], [-3.87, 10.73, 28.76], [3.82, 1.3, 27.09], [-3.86, 10.73, 25.44], [1.81, 1.82, 22.4], [3.76, 1.23, 20.87], [1.94, 1.69, 18.94], [1.9, 9.06, 28.76], [3.34, 10.45, 27.09], [1.9, 9.07, 25.44], [7.72, 0.3, 22.61], [3.33, 10.55, 20.86], [7.49, 0.23, 19.41], [0.94, 5.73, 28.76], [2.38, 7.12, 27.09], [0.94, 5.74, 25.44], [0.55, 7.59, 22.61], [2.49, 7.1, 20.92], [0.61, 7.83, 19.41], [-0.02, 2.41, 28.76], [1.42, 3.79, 27.09], [-0.02, 2.41, 25.44], [-0.4, 4.28, 22.4], [1.48, 3.74, 20.7], [-0.35, 4.45, 18.94], [5.26, 9.89, 28.76], [0.46, 0.47, 27.09], [5.26, 9.9, 25.44], [11.07, 1.12, 22.4], [0.41, 0.45, 20.7], [10.89, 1.08, 18.94], [-1.46, 8.23, 28.76], [-0.02, 9.62, 27.09], [-1.46, 8.23, 25.44], [-2.04, 10.15, 22.61], [-0.0, 9.62, 21.13], [-1.86, 9.99, 19.41], [-2.43, 4.9, 28.76], [-0.98, 6.29, 27.09], [-2.42, 4.9, 25.44], [-2.85, 6.78, 22.49], [-0.86, 6.26, 20.87], [-2.71, 6.86, 19.16], [7.66, 7.4, 28.76], [-3.38, 8.79, 27.09], [7.67, 7.4, 25.44], [-5.4, 9.37, 22.43], [-3.43, 8.72, 20.92], [-5.27, 9.24, 19.08]], "relaxed_positions_A": [[-0.0, 2.4, 7.09], [2.08, 1.2, 7.08], [6.25, 10.82, 8.9], [-0.0, 2.4, 10.95], [2.08, 1.2, 10.94], [-6.22, 10.8, 12.94], [-0.0, 2.41, 15.13], [2.11, 1.24, 14.8], [0.15, 0.09, 17.01], [-2.09, 6.01, 7.09], [-0.0, 4.8, 7.08], [10.41, 3.6, 8.9], [-2.08, 6.01, 10.95], [-0.0, 4.81, 10.94], [10.38, 3.6, 12.94], [-2.18, 5.98, 15.13], [-0.06, 4.81, 14.79], [10.41, 3.43, 17.01], [-4.17, 9.61, 7.09], [-2.09, 8.41, 7.08], [8.33, 7.21, 8.9], [-4.16, 9.61, 10.95], [-2.08, 8.41, 10.94], [-4.15, 7.21, 12.95], [-4.08, 9.66, 15.21], [-2.04, 8.42, 14.89], [8.16, 7.26, 17.06], [4.16, 2.4, 7.09], [6.24, 1.2, 7.08], [-2.08, 10.82, 8.9], [4.16, 2.4, 10.95], [6.24, 1.2, 10.94], [-2.07, 10.81, 12.97], [4.18, 2.5, 15.11], [6.23, 1.16, 14.9], [4.08, 0.4, 17.08], [2.08, 6.01, 7.09], [4.16, 4.8, 7.08], [2.08, 3.6, 8.9], [2.08, 6.01, 10.95], [4.16, 4.81, 10.94], [2.09, 3.63, 12.94], [1.99, 6.06, 15.22], [4.12, 4.86, 14.93], [1.93, 3.69, 17.01], [-0.0, 9.61, 7.09], [2.08, 8.41, 7.08], [-0.0, 7.21, 8.9], [-0.0, 9.61, 10.95], [2.08, 8.41, 10.94], [-0.0, 7.23, 12.97], [-0.0, 9.62, 15.53], [2.06, 8.45, 14.91], [-0.31, 6.94, 17.08], [8.32, 2.4, 7.09], [10.4, 1.2, 7.08], [2.08, 10.82, 8.9], [8.33, 2.4, 10.95], [10.41, 1.2, 10.94], [2.06, 10.8, 12.97], [8.33, 2.31, 15.22], [10.44, 1.15, 14.78], [2.47, 10.69, 17.08], [6.24, 6.01, 7.09], [8.32, 4.8, 7.08], [6.25, 3.6, 8.9], [6.24, 6.01, 10.95], [8.33, 4.81, 10.94], [6.23, 3.59, 12.95], [6.24, 6.01, 14.99], [8.29, 4.74, 14.89], [6.37, 3.71, 17.05], [4.16, 9.61, 7.09], [6.24, 8.41, 7.08], [4.16, 7.21, 8.9], [4.16, 9.61, 10.95], [6.24, 8.41, 10.94], [4.16, 7.23, 12.95], [4.24, 9.55, 15.13], [6.32, 8.42, 14.91], [4.19, 7.05, 17.06], [9.12, 1.58, 28.87], [10.56, 2.97, 27.21], [9.12, 1.58, 25.56], [8.72, 3.6, 22.47], [10.59, 3.02, 20.73], [8.55, 3.55, 19.12], [6.71, 4.08, 28.87], [8.16, 5.47, 27.21], [6.72, 4.08, 25.56], [6.24, 6.01, 22.44], [8.17, 5.5, 20.81], [6.24, 6.01, 18.96], [5.75, 0.75, 28.87], [7.2, 2.14, 27.21], [5.75, 0.75, 25.56], [5.23, 2.69, 22.52], [7.2, 2.2, 20.95], [5.21, 2.53, 19.21], [4.31, 6.57, 28.87], [5.76, 7.96, 27.21], [4.31, 6.58, 25.56], [3.88, 8.56, 22.53], [5.72, 7.95, 20.81], [3.73, 8.65, 19.22], [3.35, 3.25, 28.87], [4.8, 4.63, 27.21], [3.35, 3.25, 25.56], [2.91, 5.08, 22.47], [4.83, 4.6, 20.81], [2.96, 5.25, 19.13], [-3.86, 10.74, 28.87], [3.83, 1.31, 27.21], [-3.85, 10.74, 25.56], [1.82, 1.82, 22.43], [3.77, 1.23, 20.91], [1.94, 1.69, 18.98], [1.91, 9.07, 28.87], [3.35, 10.46, 27.21], [1.91, 9.07, 25.56], [7.73, 0.29, 22.65], [3.33, 10.54, 20.91], [7.5, 0.21, 19.43], [0.95, 5.74, 28.87], [2.39, 7.13, 27.21], [0.95, 5.75, 25.56], [0.54, 7.59, 22.66], [2.46, 7.1, 20.96], [0.59, 7.82, 19.43], [-0.01, 2.41, 28.87], [1.43, 3.8, 27.21], [-0.01, 2.42, 25.56], [-0.41, 4.28, 22.42], [1.48, 3.75, 20.74], [-0.35, 4.46, 18.98], [5.27, 9.9, 28.87], [0.47, 0.47, 27.21], [5.27, 9.91, 25.56], [11.07, 1.12, 22.42], [0.41, 0.45, 20.74], [10.89, 1.08, 18.97], [-1.45, 8.24, 28.87], [-0.01, 9.63, 27.21], [-1.45, 8.24, 25.56], [-2.03, 10.17, 22.65], [-0.0, 9.62, 21.16], [-1.85, 10.01, 19.43], [-2.41, 4.91, 28.87], [-0.97, 6.3, 27.21], [-2.41, 4.91, 25.56], [-2.86, 6.79, 22.53], [-0.88, 6.28, 20.91], [-2.71, 6.87, 19.21], [7.68, 7.41, 28.87], [-3.37, 8.8, 27.21], [7.68, 7.41, 25.56], [-5.39, 9.37, 22.47], [-3.42, 8.74, 20.95], [-5.27, 9.24, 19.13]], "largest_force_eV_per_A": 0.047}, "run_times": ["structure search with the learned potential PET-MAD and D3 (159 atoms): 152 s on 16 vCPUs (Intel Xeon).", "r²SCAN+rVV10 relaxation of a slab in our DFT code, 2 runs (78 to 159 atoms): 55 to 448 s each on 16 vCPUs (AMD EPYC, Intel Xeon).", "r²SCAN+rVV10 single point of a slab in our DFT code (159 atoms): 399 s on 60 vCPUs (Intel Xeon).", "r²SCAN+rVV10 relaxation of a slab in our DFT code (81 atoms): 305 s on 16 vCPUs (AMD EPYC).", "r²SCAN+rVV10 single point of a slab in our DFT code (81 atoms): 502 s on 16 vCPUs (AMD EPYC).", "r²SCAN+rVV10 single point of a slab in our DFT code (78 atoms): 54 s on 16 vCPUs (AMD EPYC)."]}